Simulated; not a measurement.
{"formula": "BaSrCrO4", "space_group": "P2_1/m", "property": "altermagnetism and spin splitting", "method": {"name": "r²SCAN+U (U = 1 eV on Cr)", "program": "dft", "known_error": "Its classing of a given order agreed with a second analysis for all 137 antiferromagnets in our tests, so it is as sure as the calculated order and structure."}, "notes": ["These values belong to the calculated collinear order, which may well not be the real one, and another order would have others.", "In the calculated order, spins are opposed in half of the Cr–Cr pairs at 4.42 Å and in half at 5.40 Å. The real crystal's pattern can be another.", "The remaining notes are on the crystal's structure and ground state.", "In our tests on oxides, the gap in r²SCAN with a U missed measured ones by 0.5 eV on average, and was about as often too wide as too narrow.", "r²SCAN+U can choose the wrong magnetic order, or give one to a crystal that really has none."], "caution": "The crystal's structure or ground state is in some doubt; see the notes after the results.", "structure": {"cell": {"a": 5.899, "b": 5.859, "c": 7.255, "beta": 108.8}, "sites": [["Ba", "2e", 0.2108, 0.25, 0.4308], ["Sr", "2e", 0.3039, 0.25, 0.9613], ["Cr", "2e", 0.7498, 0.25, 0.8123], ["O", "2e", 0.9173, 0.25, 0.0597], ["O", "2e", 0.9351, 0.25, 0.6623], ["O", "4f", 0.4571, 0.5191, 0.2384]], "relaxed_in": "r²SCAN+U (U = 1 eV on Cr)", "starting_structure": "a calculated one from the Alexandria database"}, "values": {"is_altermagnet": false, "largest_spin_moment_within_a_sphere_μB": 1.47}, "ground_state": {"method": "r²SCAN+U", "program": "dft", "energy_above_hull_meV_per_atom": 49, "magnetic_order": "antiferromagnetic", "kind_of_order_is_decided_in_this_method": false}, "notes_on_the_results": {"notes": ["It isn't an altermagnet, since a translation takes one spin's atoms to the other's, which makes the two spins' bands the same at every k-point. None of the orders that were searched is one.", "The remaining notes are on the crystal's structure and ground state.", "The magnetic order is undecided, since the lowest states are too close to rank with confidence.", "The gap depends on the order: in r²SCAN+U and on the same k-points, another state, with a net moment of 2.0 μB per formula unit, has a gap that is 0.19 eV narrower."]}}